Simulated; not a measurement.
{"formula": "VCrRuGe", "space_group": "F-43m", "property": "orbital make-up of the electronic states", "method": {"name": "r²SCAN, with Löwdin's projections of the states", "program": "our DFT code", "known_error": "In our tests on 61 crystals, our DFT code and VASP agreed within 0.05 eV on a centre and 1 point on a share nine times in ten, but another choice of orbitals often changes a share by 10 to 60% of itself, and typically moves a centre by 0.1 eV, or by 0.3 for an early metal's d and 0.7 for a metal's p."}, "notes": ["Our DFT code projects the states on free atoms' orbitals, made orthogonal by Löwdin's method, and our own script averages over energy, so counts and shares are approximate.", "A shell's centre is the mean energy of the middle 80% of its filled states, over all its element's atoms, and its marks are the means around their 10% and 90% points. Its count includes its share of the bonds, so a formally empty shell has one too.", "Energies are from the Fermi level, and states are counted down to −12 eV, or −17 for V 3d, Cr 3d, Ge 4s and Ge 4p. A shell may have gaps between its marks, so its centre is a mean and needn't be a level. Weight in a distant band can pull a mark far out, and the centre too.", "Densities of states are of both spins, and are converged to about 5%, except beside narrow peaks and in dips. Those at the Fermi level are averaged over about 0.1 eV, so beside a steep edge they take in its tail.", "The rest of the states lies in shells that aren't named, such as most elements' outer s, or in no orbital, as between the atoms. Most metals' empty p shells aren't projected on, so their neighbours' counts and shares take in part of that weight.", "The remaining notes are on the crystal's structure and ground state.", "r²SCAN puts the magnetic metals Cr, Fe and Co too low in energy beside many of their compounds, so one that has been made can seem unstable, most of all where that element is among its competing phases.", "r²SCAN can give a metal moments that are too large, or that the real one lacks, and can choose the wrong order."], "values": {"filled_shells": {"V 3d": {"electrons_per_atom": 3.8, "centre_eV": -2.64, "lower_mark_eV": -5.1, "upper_mark_eV": -0.8}, "Cr 3d": {"electrons_per_atom": 5.3, "centre_eV": -2.21, "lower_mark_eV": -4.9, "upper_mark_eV": -0.6}, "Ru 4d": {"electrons_per_atom": 7.5, "centre_eV": -3.4, "lower_mark_eV": -5.6, "upper_mark_eV": -1.4}, "Ge 4s": {"electrons_per_atom": 1.3, "centre_eV": -10.43, "lower_mark_eV": -11.3, "upper_mark_eV": -5.7}, "Ge 4p": {"electrons_per_atom": 3.0, "centre_eV": -4.8, "lower_mark_eV": -6.5, "upper_mark_eV": -2.1}}, "states_at_the_fermi_level_per_eV_per_atom": 0.43, "mean_states_per_eV_per_atom_in_ranges_from_the_fermi_level": {"−1.5 to 0 eV": 0.56, "−0.3 to 0 eV": 0.39, "0 to 0.3 eV": 0.53, "0 to 1.5 eV": 1.17}, "shares_at_the_fermi_level_percent": {"Cr 3d": 43, "Ru 4d": 25, "V 3d": 24, "Ge 4p": 2, "the rest": 7}, "states_at_the_fermi_level_per_eV_per_atom_of_its_element": {"V 3d": 0.41, "Cr 3d": 0.74, "Ru 4d": 0.43, "Ge 4s": 0.003, "Ge 4p": 0.033}}, "structure": {"cell": {"a": 5.942}, "sites": [["V", "4a", 0, 0, 0], ["Cr", "4c", 0.25, 0.25, 0.25], ["Ru", "4d", 0.75, 0.75, 0.75], ["Ge", "4b", 0.5, 0.5, 0.5]], "relaxed_in": "r²SCAN", "starting_structure": "a calculated one from the Open Quantum Materials Database"}, "ground_state": {"method": "r²SCAN", "program": "our DFT code", "energy_above_hull_meV_per_atom": 59, "magnetic_order": "ferrimagnetic"}, "notes_on_the_results": {"notes": ["Within 1.5 eV of the Fermi level the density of states, per eV and atom and averaged over about 0.1 eV, is highest (2.14) at +1.00 eV. Within 1.5 eV of the Fermi level it is lowest (0.38) at −0.15 eV."]}, "run_times": {"this_property": ["Our DFT code, r²SCAN single point with density of states (4 atoms, 10×10×10 k-mesh, 19×19×19 k-mesh for the density of states, spin-polarised): 41 s on 4 vCPUs (AMD EPYC)."]}}